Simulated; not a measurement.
{"formula": "Sr4CuTi3O12", "space_group": "Im-3m", "property": "optical response and colour of a metal", "method": {"name": "r²SCAN", "program": "dft", "known_error": "In our tests on 21 metals, its reflectance near 633 nm missed the measured one by 4 percentage points in the median, but by 19 to 28 in copper, TiN and AuAl₂, and in an earlier test by 38 in VN."}, "notes": ["The spectrum is that of independent particles, without local fields or spin–orbit coupling. The free electrons' damping isn't calculated, but taken as 0.1 eV. The transitions between bands are smeared by 0.1 eV, and their lifetimes, which would smooth peaks and dips, are left out.", "A reflectance is a flat surface's at normal incidence, and the colour is that of its mirror reflection in daylight. They and ε are means over polarisations. The film is free-standing and has that mean ε, and the sunlight is AM1.5G. The sphere is far smaller than the wavelength, and a value for a range is a mean over photon energy. The dip is the lowest clear local minimum from 390 to 750 nm, and its place is only rough.", "These are the figures of the magnetic order that is given, and can change much with that order. The plasma energy and colour can be far off if the moments are false.", "The lowest plasmon is taken as the first energy at which ε₁ rises through zero with an ε₂ under 2, or under 5 if that zero is sharp.", "The remaining notes are on the crystal's structure and ground state.", "Without a U, r²SCAN can turn an insulating oxide or halide with moments into a metal.", "r²SCAN can give a metal moments that are too large, or that the real one lacks, and can choose the wrong order."], "caution": "The crystal's structure or ground state is in some doubt; see the notes after the results.", "structure": {"cell": {"a": 7.778}, "sites": [["Sr", "8c", 0.25, 0.25, 0.25], ["Cu", "2a", 0, 0, 0], ["Ti", "6b", 0, 0.5, 0.5], ["O", "12d", 0.25, 0, 0.5], ["O", "12e", 0.2504, 0, 0]], "relaxed_in": "r²SCAN", "starting_structure": "a calculated one from the Alexandria database"}, "values": {"unscreened_plasma_energy_of_free_electrons_eV": 1.91, "lowest_plasmon_eV": null, "interband_onset_eV": null, "reflectance_percent": {"450 nm": 12, "550 nm": 10, "633 nm": 18, "650 nm": 16}, "permittivity_at_633_nm": {"ε1": 4.0, "ε2": 3.3}, "dip_in_reflectance": {"wavelength_nm": 540, "reflectance_percent": 10}, "interband_ε2": {"0.5 eV": 7.9, "0.75 eV": 5.4, "1 eV": 5.1, "1.25 eV": 4.6, "1.5 eV": 3.2, "2 eV": 3.6, "3 eV": 0.47, "5 eV": 4.6}, "colour_CIELAB": {"L*": 43, "a*": 14, "b*": 3, "C*": 15}, "sunlight_absorbed_by_an_opaque_piece_percent": 80, "daylight_through_a_10_nm_film_percent": 79, "absorption_of_a_small_sphere_in_water_um2_per_um3": {"400 to 700 nm": 7.6, "700 to 1350 nm": 11}, "mean_interband_ε2_from_800_to_2500_nm": 5.0}, "ground_state": {"method": "r²SCAN", "program": "dft", "energy_above_hull_meV_per_atom": 56, "magnetic_order": "ferromagnetic", "kind_of_order_is_decided_in_this_method": false}, "notes_on_the_results": {"notes": ["The mean ε₁ first rises through zero at 0.80 eV, but with an ε₂ of 5.9 that is too damped to count as a plasmon. The mean ε has no plasmon up to 24 eV.", "Up to 8 eV, the mean ε₂ of the transitions between bands has local peaks of 7.9 at 4.6 eV and 3.8 at 5.8 eV. It is already over 1 at 0.3 eV, the lowest energy that is looked at, so no onset is given. But it falls under 1 higher up. Counting only energies below 5 eV, it stays there longest from 2.62 eV, and that stretch ends at 3.33 eV.", "Between 0.5 and 5 eV, a small sphere of it in water absorbs with its most prominent peak at 2.12 eV, where its cross-section for each volume is 17 μm² per μm³ and ε is 2.3 + 3.2i. By 5 eV that cross-section has risen further, to 75. The sphere's plasmon needs ε₁ near −3.5 and a small ε₂.", "The remaining notes are on the crystal's structure and ground state.", "The magnetic order is undecided, since the lowest states are too close to rank with confidence.", "The ground state's Fermi level lies about 1.5 eV below a gap of about 1.4 eV, with 3 holes between them for every 20 atoms."]}, "run_times": {"this_property": ["r²SCAN single point with independent-particle optics (20 atoms, 8×8×8 k-mesh, 196 bands, k·p interpolation between the k-points, spin-polarised): 61 s on 16 vCPUs (AMD EPYC)."]}}